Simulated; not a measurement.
{"formula": "BaBiO(AsO4)", "space_group": "C2/m", "property": "Bader charges", "method": {"name": "r²SCAN, with Bader's analysis of the density", "program": "our DFT code", "known_error": "In our tests on over 100 crystals, our DFT code's and VASP's mean charges of an element differed by 0.01 e in the median, and by about 0.3 e at most, in perchlorates, where our DFT code's match a calculation with all the electrons."}, "notes": ["Sites are numbered by element in the order of the structure's list, and are given only where an element's atoms differ by 0.05 e or more.", "A Bader charge is not an oxidation state: in a salt it's usually smaller, and in an alloy it also counts how the atoms share the space.", "Our own script averages the atoms' charges, and gives any maximum of the density on a bond between two like atoms of a non-metal or metalloid to those atoms.", "The values leave out spin–orbit coupling.", "The remaining notes are on the crystal's structure and ground state.", "With spin–orbit coupling a gap in r²SCAN is usually too narrow, so it needn't be nearer the real one than the gap without."], "structure": {"cell": {"a": 13.568, "b": 5.627, "c": 7.219, "beta": 112.6}, "sites": [["Ba", "4i", 0.176, 0, 0.147], ["Bi", "4i", 0.4878, 0, 0.7561], ["As", "4i", 0.1565, 0, 0.6517], ["O", "4g", 0, 0.2715, 0], ["O", "4i", 0.0814, 0, 0.4063], ["O", "4i", 0.2891, 0, 0.69], ["O", "8j", 0.1394, 0.2451, 0.7758]], "relaxed_in": "r²SCAN", "starting_structure": "a calculated one from the Open Quantum Materials Database"}, "values": {"mean_charges_e": {"Ba": 1.64, "Bi": 1.96, "As": 2.78, "O": -1.28}, "charges_of_unlike_sites_e": {"O1": -1.24, "O2": -1.25, "O3": -1.32, "O4": -1.29}, "mean_basin_volumes_Å3": {"Ba": 23.0, "Bi": 20.2, "As": 7.8, "O": 15.2}}, "ground_state": {"method": "r²SCAN", "program": "our DFT code", "energy_above_hull_meV_per_atom": 30, "magnetic_order": "none"}, "notes_on_the_results": {"notes": ["The remaining notes are on the crystal's structure and ground state.", "Another structure of this formula, one built by analogy with a form of CaBiAsO₅, in space group P-1, lies 29 meV per atom below the crystal.", "Without spin–orbit coupling, a wide gap in r²SCAN of an oxide of Bi is typically within about 10% of the measured edge of absorption."]}, "run_times": {"this_property": ["Our DFT code, r²SCAN single point with Bader charges (16 atoms, 200 k-points): 12 s on 16 vCPUs (AMD EPYC)."]}}